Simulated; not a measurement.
{"formula": "Zn4MnTe4Se", "space_group": "I-4", "property": "lattice thermal conductivity", "of": {"temperature_K": 600}, "method": {"name": "the phonons' Boltzmann equation with three-phonon, four-phonon and isotope scattering but none by spins, and wave-like tunnelling between branches, on forces from r²SCAN+rVV10", "program": "The DFT code, phono3py 4.13 and FourPhonon 1.3, with our own scripts for the force constants", "known_error": "In our tests near 300 K, some in PBEsol, crystals that were too anharmonic for this method or had imaginary modes came out at 0.3 to 4 times the measured value."}, "notes": ["Te and Se are ordered here on sites with like surroundings, over which a real sample may mix them at random. The conductivity is the ordered model's. Scattering by disorder is left out, so the disordered alloy's may be several times lower, above all where it mixes unlike masses.", "The forces are those of the antiferromagnetic state that was calculated, at 0 K. Heat that the spins carry is left out, and so is their scattering of phonons. That scattering would lower the lattice's part, above all where the spins are disordered. In our test at 300 K, MnF₂, MnO and MnTe, and NiO and Fe₂O₃ with a U, came out at 0.7 to 1.4 times their measured conductivities, but Cr₂O₃ at 3.4 times.", "Wavevectors q are in the reciprocal axes of the conventional cell.", "The values leave out spin–orbit coupling.", "The remaining notes are on the crystal's structure and ground state.", "Without a U, the gap in r²SCAN+rVV10 of a compound with moments on an open d shell can be several times too narrow.", "With spin–orbit coupling a gap in r²SCAN+rVV10 is usually too narrow, so it needn't be nearer the real one than the gap without.", "r²SCAN+rVV10 can choose the wrong magnetic order, or give one to a crystal that really has none."], "caution": "Some of these results are doubtful; see the notes after them.", "values": {"conductivity_W_per_m_K": null}, "structure": {"cell": {"a": 9.534, "c": 6.04}, "sites": [["Zn", "8g", 0.0953, 0.3108, 0.4849], ["Mn", "2a", 0, 0, 0], ["Te", "8g", 0.1028, 0.7927, 0.7426], ["Se", "2c", 0, 0.5, 0.25]], "relaxed_in": "r²SCAN+rVV10", "starting_structure": "a calculated one, made by putting other elements into a structure from the Materials Project or the Crystallography Open Database and relaxing it with the learned potential PET-OMat"}, "ground_state": {"method": "r²SCAN+rVV10", "program": "dft", "energy_above_hull_meV_per_atom": 38, "magnetic_order": "antiferromagnetic"}, "notes_on_the_results": {"notes": ["The conductivity isn't settled, since in displacements as large as thermal motion's at 600 K the cubic forces are 31.1% of the harmonic ones, and we trust force constants of the lattice at rest only up to 30%. Its phonons' widths are on average 3.0% of their frequencies. The fitted force constants give no imaginary phonon.", "The solution itself came to 3.91 W/(m K), as a mean over directions. That and the figures below may be far off, and count as no values. In our tests, crystals that were too anharmonic mostly came out at 0.4 to 0.9 times their measured conductivities, but CuI at 4 times. The force constants were fitted to the forces in 70 randomly displaced supercells, with Born charges found by perturbation theory with PBEsol+U, on the crystal as relaxed in that, with a U of 3.9 eV on Mn.", "By direction, the solution came to 3.97 W/(m K) in the plane of a and b, and 3.81 along c.", "The heat capacity is 1.49 MJ/(m³ K). In displacements as large as classical thermal motion's, the cubic forces are 31% of the harmonic ones. The strongest bonds set that figure, which says little of a loosely held atom. Over all the modes, most of which carry little heat, the phonons' widths are on average 3.0% of their frequencies, and would be 1.2% without four-phonon scattering. Four-phonon collisions make 24% of the scattering of those that carry the heat.", "Half of the heat is carried by phonons below 28 cm⁻¹, and nine tenths below 75, in a spectrum that reaches 220 and whose widest gap runs from 150 to 164. Half is carried by free paths of over 100 nm, in modes that hold 0.56% of the heat capacity. Half is carried by phonons that are faster than 2.1 km/s, and half by those that live longer than 42 ps. These medians follow whichever modes still carry the heat, so more scattering can raise them.", "By frequency, in steps of 10 cm⁻¹ from zero, the shares of the heat are 4, 29, 21, 17, 10, 4, 4, 2, 3 and 3%, with 3% above 100. By branch, counted from the lowest at each wavevector, the first 6 carry 32, 26, 24, 2, 1 and 1%, and the other 24 together 16%.", "These are the 8 modes with the largest shares of the heat on this mesh of 882 wavevectors, each with its number of equivalent wavevectors, its frequency, speed and lifetime, and their joint share: branch 3 at q = (1/7, 0, 0), ×4, 19 cm⁻¹, 3.8 km/s, 140 ps, 5.8%; branch 3 at q = (1/7, 0, 1/9), ×8, 31 cm⁻¹, 3.9 km/s, 43 ps, 3.9%; branch 1 at q = (1/7, 0, 0), ×4, 10 cm⁻¹, 2.3 km/s, 220 ps, 3.5%; branch 2 at q = (1/7, 0, 1/9), ×8, 18 cm⁻¹, 2.4 km/s, 94 ps, 3.3%; branch 1 at q = (1/7, 0, 1/9), ×8, 13 cm⁻¹, 1.7 km/s, 170 ps, 3.1%; branch 3 at q = (0, 0, 1/9), ×2, 22 cm⁻¹, 3.6 km/s, 110 ps, 2.9%; branch 2 at q = (1/7, 0, 0), ×4, 11 cm⁻¹, 2.2 km/s, 190 ps, 2.8%; branch 2 at q = (1/7, 1/7, 1/9), ×8, 19 cm⁻¹, 2.4 km/s, 90 ps, 2.6%. The modes nearest Γ also stand for the longer waves that the mesh misses, so their shares, and those of the lowest frequencies, depend on the mesh. The four-phonon rates are sampled at random, so the lifetime and share of a mode that is scattered mostly that way can be far off.", "It would be 34% higher without four-phonon scattering, 1% higher with one isotope of each element, and the same by relaxation times. Tunnelling between modes gives 4% of it, or 0.15 W/(m K), which is left out of the shares of the heat above. Our own correction for the longest sound waves, which phono3py's mesh samples poorly, gives 15% of the conductivity. In grains of 100 nm, whose walls scatter every phonon, it is 2.08 W/(m K), or 53% as much. That includes 0.16 W/(m K) of tunnelling, which was calculated again with the walls' scattering added to the modes' widths. Of the heat in those grains, tunnelling aside, half is carried below 40 cm⁻¹ and nine tenths below 91, and the lowest three branches carry 65%. With tunnelling, the conductivity within such a grain is 2.10 W/(m K) along a, 2.10 along b and 2.03 along c. Tunnelling isn't calculated again for the mean values without four-phonon scattering and with one isotope of each element, but is held at 0.15 W/(m K).", "By the fitted force constants, the lowest optical mode at Γ is 62 cm⁻¹, moving the atoms mostly perpendicular to c, with 56% of its kinetic energy on Te and 35% on Zn; and the lowest mode of the waves that double the cell, at q = (1/2, 1/2, 0), is 39 cm⁻¹, moving the atoms mostly perpendicular to c, with 45% of its kinetic energy on Te, 40% on Zn and 14% on Se. Under 40 cm⁻¹ the fit can be off by tens of cm⁻¹, and can hide a weak instability. A mode can be low because its atoms are heavy, so these shares needn't show which atom is held most loosely.", "A separate calculation of its harmonic spectrum, by frozen waves, found no imaginary mode at its own wavevectors.", "The remaining notes are on the crystal's structure and ground state.", "The ground state's band edges weren't searched for again with spin–orbit coupling, so its gap with that may be too wide."]}, "run_times": {"this_property": ["Drawing of randomly displaced supercells: 2 s on 4 vCPUs (AMD EPYC).", "r²SCAN+rVV10 single point, 74 runs (spin-polarised): from 29 s (80 atoms, 3 k-points) to 2.5 min (100 atoms, 9 k-points) on 16 vCPUs, summing to 86 min.", "PBEsol+U single point (20 atoms, 16 k-points, spin-polarised): 22 s on 4 vCPUs (AMD EPYC).", "PBEsol+U single point (20 atoms, 72 k-points, spin-polarised): 18 s on 16 vCPUs (AMD EPYC).", "PBEsol+U relaxation (20 atoms, 16 k-points, spin-polarised, 5 steps): 9 s on 16 vCPUs (AMD EPYC).", "PBEsol+U single point with band energies, 2 runs (20 atoms, 72 k-points, spin-polarised): 14 s (bands at 3 k-points) and 31 s (bands at 38 k-points) on 16 vCPUs (AMD EPYC).", "PBEsol+U DFPT permittivity and Born charges with their ground state (20 atoms, 54 k-points, 128-point k-mesh for the density and further k-points of its own for the field's response, spin-polarised): 1.9 min on 32 vCPUs (AMD EPYC).", "phono3py and FourPhonon, phonon Boltzmann transport with three-phonon scattering and randomly sampled four-phonon processes, after a fit of force constants to given forces (10 atoms, 882 three-phonon q-points): 3.7 min on 16 vCPUs (AMD EPYC).", "Together these used 25 vCPU-hours."]}}